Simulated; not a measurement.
{"material": "amorphous As₃₀Ge₁₁Te₅₉", "nominal_atomic_percent": {"As": 30.0, "Ge": 11.0, "Te": 59.0}, "how_its_cells_were_made": "A learned potential (a NEP) cooled 6 melts of about 100 atoms (starting temperature 1200 K) at 0.7 K/ps, under 0.3 GPa, and another, PET-MAD, annealed them. VASP, in r²SCAN+rVV10 without spin, then relaxed each glass's atoms and volume at 0 K. The melts were cooled under a load, which was chosen to bring six trial glasses near their measured densities. So fast a quench leaves more disorder than a real glass has, and the composition may really crystallise or unmix.", "cells": 6, "density": {"method": "The volume that VASP's r²SCAN+rVV10 gave after the learned potential's quench.", "known_error": "It was about 4% under the measured density in 32 chalcogenide glasses and films.", "g_per_cm3": 5.33}, "thermal_conductivity": {"method": "Calculated by the harmonic theory of Allen and Feldman, in r²SCAN+rVV10 without spin, by our plane-wave PAW DFT code. That relaxed each cell's atoms again at its volume, to 0.003 eV/Å, and found its force constants by perturbation theory, at 300 eV and Γ. They were interpolated to 4×4×4 wavevectors, with the long-ranged forces of the Born charges. Those forces are left out in cells 2, 4 and 6, and the levels there are smeared by 0.05 eV. A mode's diffusivity sums its couplings to the others by the heat flux, and we gave that sum's delta function a Gaussian's standard deviation of 0.3 meV, which is four spacings of the lower half of the modes. The modes have Bose–Einstein statistics, and the structure is frozen at every temperature. Anharmonicity, the long free paths of sound waves, any electrons' heat and a film's interfaces are left out.", "known_error": "It usually reads low, and it failed its check on changes. For about 35 chalcogenide glasses and films at room temperature, it gave a median of about 0.75 of the measured value, and 0.6 to 1.15 for eight in ten. Most bulk selenides read about 0.7, as did Ge₂Sb₂Te₅, the best-measured film, while one laboratory's films and two Te-rich glasses mostly read high. It followed the changes among bulk Ge–Ga–Se glasses, but among like tellurides it did worse than assuming none. Other temperatures are unchecked, and many such glasses soften or crystallise below 600 K.", "numerical_tests": "In tests on about ten chalcogenide cells, another k-point moved the value at 300 K by up to 4%, and the recommended 500 eV by about 1% at most. Leaving out the Born charges' forces lowered it by 2 to 6%. VASP's force constants, with our own sum, gave 7% more in one cell. Twice the atoms moved GeSe₂'s by −1 ± 3%.", "cautions": ["Some of these results are doubtful; see the notes after them."], "at_300_k_w_per_m_k": 0.123, "its_standard_error_over_the_cells": 0.004, "by_cell_at_300_k_w_per_m_k": {"1": 0.118, "2": 0.124, "3": 0.118, "4": 0.127, "5": 0.115, "6": 0.139}, "thermal_diffusivity_at_300_k_mm2_per_s": 0.102, "by_temperature_w_per_m_k": {"100 K": 0.116, "150 K": 0.121, "200 K": 0.122, "250 K": 0.123, "300 K": 0.123, "400 K": 0.124, "500 K": 0.124, "600 K": 0.124}, "notes_on_the_results": {"cautions": ["In cell 6, some interpolated modes away from Γ are imaginary, and are left out.", "Cell 6: Its response to a field was very uneven, or off by over 10% by the program's estimate, so it was run again without the field."]}}, "minimum_thermal_conductivity": {"method": "Cahill and Pohl's formula, for comparison, with the speeds of sound from Voigt's averages of VASP's r²SCAN+rVV10 elastic constants. For those a learned potential proposed how the ions follow a strain.", "known_error": "It reads high. For about 35 chalcogenides, the value at 300 K was a median 1.3 times the measured one, and 1.1 to 2.1 for eight in ten. Such cells' Young's moduli average about 14% under the measured ones, so the speeds are probably a little low.", "longitudinal_and_transverse_speeds_km_per_s": [2.18, 1.17], "at_300_k_w_per_m_k": 0.24, "at_high_temperature_w_per_m_k": 0.24}, "thermodynamics": {"method": "Our harmonic sums over the same r²SCAN+rVV10 modes of our DFT code, at constant volume.", "known_error": "They weren't checked against measurements. They leave out anharmonicity, expansion, the glass transition and the configurational entropy.", "heat_capacity_j_per_g_k": {"100 K": 0.182, "150 K": 0.208, "200 K": 0.219, "250 K": 0.225, "300 K": 0.228, "400 K": 0.231, "500 K": 0.233, "600 K": 0.234}, "vibrational_entropy_at_300_k_j_per_k_and_mole_of_atoms": 46.3, "zero_point_energy_mev_per_atom": 21.4}, "vibrations": {"method": "Our sums over the same harmonic r²SCAN+rVV10 modes and Allen–Feldman diffusivities of our DFT code, with the cells pooled. A participation ratio is 1 where all atoms share a mode's energy equally.", "known_error": "They weren't checked against measurements. In four cells of various glasses, VASP's wavenumbers agreed within about 5 cm⁻¹ (root mean square). So small a cell describes the lowest band poorly, and overstates a localised mode's participation ratio.", "columns": ["per cent of the modes", "their mean diffusivity in mm²/s", "per cent of the conductivity at 300 K", "their mean participation ratio at Γ", "per cent of the infrared intensity at Γ, by the Born charges of cells 1, 3 and 5"], "by_wavenumber_per_cm": {"0 to 20": [3.4, 0.43, 14.9, 0.38, 0.6], "20 to 40": [11.8, 0.243, 29.2, 0.42, 3.5], "40 to 60": [14.4, 0.172, 25.0, 0.42, 7.9], "60 to 80": [14.0, 0.12, 17.0, 0.42, 8.4], "80 to 100": [10.1, 0.073, 7.3, 0.35, 6.2], "100 to 120": [4.7, 0.025, 1.2, 0.17, 5.3], "120 to 140": [4.4, 0.017, 0.8, 0.1, 9.3], "140 to 160": [4.7, 0.017, 0.8, 0.1, 8.1], "160 to 180": [6.2, 0.012, 0.7, 0.09, 12.6], "180 to 200": [8.3, 0.015, 1.2, 0.11, 13.3], "200 to 220": [7.8, 0.015, 1.1, 0.1, 13.1], "220 to 240": [6.5, 0.011, 0.6, 0.08, 8.7], "240 to 260": [3.1, 0.005, 0.1, 0.05, 2.6], "260 to 280": [0.6, 0.0, 0.0, 0.03, 0.4]}}, "dielectric_response": {"method": "Perturbation theory in r²SCAN+rVV10 by our DFT code, on one shifted k-point, with the ions' part from the harmonic modes at Γ. One soft mode can dominate that part in a cell, so these are medians over cells 1, 3 and 5.", "known_error": "These weren't checked against measurements, and defect levels in a quenched cell's gap can inflate them. In 99 chalcogenide cells the electronic constant was a median 6% above that of a method in VASP, and the static one 9%. In cells 1, 3 and 5, the program warned that the k-points may be too few for this response.", "electronic_dielectric_constant": 14.6, "static_dielectric_constant": 20.3, "mean_born_charges_e": {"As": 0.67, "Ge": 1.95, "Te": -0.7}}, "run_times": ["r²SCAN+rVV10 relaxation, perturbation theory with a field and Allen–Feldman sums in our DFT code, 4 runs (100 atoms): 2,682 to 3,309 s each on 16 vCPUs (AMD EPYC).", "r²SCAN+rVV10 relaxation, perturbation theory and Allen–Feldman sums in our DFT code, 3 runs (100 atoms): 2,724 to 3,836 s each on 16 vCPUs (AMD EPYC)."]}